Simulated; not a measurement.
{"material": "amorphous SiO₂/largely crystalline HfO₂ with an oxide layer of 75% P and 25% Ba", "family": "dipole layers between amorphous silica and largely crystalline hafnia", "design": {"dopant": "P", "codopant": "Ba", "share": 25}, "added_cations_1e14_per_cm2": {"Ba": 1.81, "P": 5.44}, "method": "Learned potentials made this structure. NEP89 quenched the two films, and PET-MAD relaxed them, and then, with every mass set to 25 u, melted the middle of the stack at 5000 K, held it at 3200 K for 4.5 ps, cooled it to 1400 K in 9 ps and then to 100 K, and relaxed it. r²SCAN at 500 eV (PAW, Γ point, dipole correction) then relaxed it for up to 12 steps, towards 0.12 eV/Å. Atoms tagged 0 stayed where the potentials put them, and those tagged 2 moved as one body. The undoped stacks' and crystalline oxides' values were calculated beforehand in the DFT code, with the same PAW files. A threshold shift is the vacuum step of a blank, which is the same stack with a layer of HfO₂, less this stack's. In trials with P alone, no chain of bonds joined the silica to the hafnia in 3 of 16 cells. The shift of such a cell is that of two separate faces with the oxide between them, and not of a bonded gate stack.", "check_against_measurements": "This method missed its check: for six elements, differences between mean shifts were 0.32 V off, where 0.25 was allowed and predicting no change gives 0.44. That supports a large change's direction, and not its size. The other quantities are unchecked. No measured shift was compared for Ba. No measured shift was compared for P.", "limits": "There is no silicon channel, gate metal or fixed charge, and the layer was put at the interface by hand. The potentials have no explicit long-range electrostatics. PET-MAD's energies favour large dipoles more than r²SCAN's do, so it probably exaggerates differences between layers. The slab's free faces can set its gap. The melt's height is fixed by an assumed volume for each oxide, which the added thickness mostly repeats.", "note": "This is one small glass. Its step scatters from glass to glass by 0.6 to 1.2 V, depending on the layer, so only the mean of many is a prediction. A state's shares are as the DFT code divides it among the atoms, and another division would give other shares.", "zero_of_the_shifts": "The blank only adds HfO₂ to HfO₂, which should shift nothing, yet its vacuum step lies 0.26 ± 0.05 V from that of the stack with no layer, for an unknown cause. So the zero of these shifts is unsure by about that much, and those from the blank were mostly more negative than the measured ones.", "threshold_shift_of_all_cells_V": {"mean": -0.817, "standard_error": 0.097, "cells": 127, "mean_from_the_stack_with_no_layer": -0.553}, "r2SCAN": {"vacuum_step_hafnia_less_silica_eV": -0.108, "slab_gap_eV": 4.24, "highest_filled_state_shares": {"Si": 0.0, "O": 0.96, "Hf": 0.04, "P": 0.0, "Ba": 0.0}, "lowest_empty_state_shares": {"Si": 0.27, "O": 0.72, "Hf": 0.0, "P": 0.0, "Ba": 0.01}, "threshold_shift_V": -1.284, "largest_force_left_eV_per_angstrom": 0.148, "dopants": {"Ba": {"effective_coordination_number": 5.14, "oxygen_bond_angstrom": 2.667, "share_of_its_oxygens_on_Si": 0.08, "share_of_its_oxygens_on_Hf": 0.42}, "P": {"effective_coordination_number": 3.88, "oxygen_bond_angstrom": 1.541, "share_of_its_oxygens_on_Si": 0.0, "share_of_its_oxygens_on_Hf": 0.7}}, "Si_O_Si_bridges": 48, "oxygens_on_one_Si": 0, "O_O_bonds": 0}, "structure_from_the_learned_potentials": {"cell_angstrom": [10.5, 10.5, 30.0], "elements": "Si O O O O O O O O O Si Si O Si O O O O O Si O O Si Si Si O O Si O O O O O Si Si Si Si O O O Si O Si O O Si O Si O O O O O O O Si Si O O Si O Si Si O O Si O O O O O Si Hf Hf O Hf Hf O O O Hf O Hf O O O O O O O O O O O Hf Hf O O O O O O O O O O O Hf O O O Hf O Hf Hf O Hf O O Hf O Hf Hf O O Hf O O Hf O O Hf Hf O Hf O O O Hf O Hf O O Hf O O P O O O Ba P O P O O O P Ba O O O P P O O O O O", "tags": "0100100000001111101000011001101000111101010101101010101100100110000111101112121222122222222111221122211212211212121112121222111221112121111212211111111111111111111111111", "positions_angstrom": [[1.001, 0.464, 6.172], [0.639, 0.042, 12.226], [0.733, 9.462, 5.545], [10.414, 1.648, 5.831], [0.786, 9.302, 9.939], [9.079, 9.995, 8.509], [3.467, 5.588, 7.384], [7.79, 6.24, 5.184], [2.524, 7.428, 5.559], [0.857, 7.606, 7.497], [3.625, 1.691, 6.636], [9.263, 5.832, 5.767], [8.626, 7.602, 16.186], [4.208, 9.568, 11.541], [7.782, 2.342, 10.078], [7.618, 4.072, 12.103], [7.3, 6.636, 11.551], [1.061, 4.887, 7.734], [4.185, 0.547, 12.274], [0.24, 6.236, 8.127], [2.949, 3.075, 7.122], [9.174, 3.035, 7.864], [0.988, 7.881, 5.894], [8.154, 5.302, 11.215], [2.345, 3.747, 11.177], [4.939, 6.402, 5.236], [7.831, 2.153, 5.806], [0.079, 1.461, 11.555], [0.327, 6.406, 9.712], [4.55, 7.909, 7.316], [4.879, 1.855, 10.035], [6.599, 3.22, 7.864], [0.977, 0.293, 7.778], [2.572, 4.368, 7.997], [7.73, 2.514, 11.694], [0.052, 10.427, 9.026], [0.519, 6.211, 11.303], [7.431, 9.014, 10.368], [10.41, 6.859, 5.174], [5.886, 3.827, 16.874], [3.802, 6.824, 6.351], [9.137, 1.852, 12.225], [9.294, 2.764, 6.24], [8.071, 4.83, 9.637], [5.089, 1.95, 5.968], [6.432, 7.834, 10.91], [2.666, 3.938, 9.584], [7.906, 3.385, 8.841], [1.213, 2.639, 11.657], [3.947, 0.714, 7.869], [6.303, 1.955, 12.237], [9.305, 6.053, 7.391], [10.389, 1.223, 9.976], [6.349, 5.993, 7.346], [1.78, 5.216, 11.654], [4.788, 1.95, 11.647], [7.565, 9.588, 8.84], [6.233, 4.165, 5.409], [0.598, 7.69, 11.988], [6.339, 5.727, 5.739], [6.504, 0.295, 8.614], [4.972, 0.554, 9.075], [1.165, 9.137, 11.503], [2.498, 0.951, 5.724], [7.126, 8.416, 7.821], [6.422, 2.822, 6.277], [9.533, 4.225, 5.514], [9.656, 5.509, 11.774], [5.652, 7.189, 9.639], [3.721, 3.176, 11.924], [4.445, 9.802, 9.957], [5.906, 7.376, 8.051], [1.769, 8.149, 20.754], [5.056, 8.396, 20.632], [0.137, 6.864, 20.765], [8.846, 7.041, 24.397], [5.533, 3.069, 20.756], [1.842, 8.295, 22.813], [7.194, 4.122, 21.332], [1.845, 0.32, 23.007], [3.595, 9.707, 23.296], [5.344, 8.295, 22.815], [7.103, 0.295, 19.624], [0.098, 5.891, 24.82], [3.594, 3.084, 24.768], [8.845, 5.568, 23.011], [0.095, 8.331, 24.769], [5.343, 3.044, 22.811], [7.091, 3.083, 24.767], [7.094, 8.333, 24.772], [3.596, 0.644, 24.821], [1.984, 4.56, 19.45], [3.824, 1.888, 20.634], [7.119, 1.615, 21.121], [3.595, 4.456, 23.296], [0.095, 9.706, 23.299], [8.496, 1.784, 18.964], [0.02, 1.113, 17.274], [0.095, 3.082, 24.766], [7.094, 0.644, 24.826], [1.845, 3.046, 22.811], [4.862, 7.326, 18.991], [0.021, 1.72, 20.774], [3.596, 5.893, 24.824], [3.797, 4.29, 21.116], [8.844, 8.295, 22.815], [5.347, 0.32, 23.007], [0.015, 0.48, 19.221], [0.014, 4.191, 21.045], [5.344, 5.57, 23.008], [3.667, 2.785, 17.658], [7.094, 9.706, 23.301], [3.405, 6.95, 20.975], [1.846, 7.04, 24.395], [3.769, 5.653, 19.467], [5.207, 10.032, 19.389], [8.962, 8.158, 20.612], [8.844, 0.319, 23.012], [8.449, 4.662, 19.318], [5.345, 1.791, 24.395], [2.944, 8.531, 16.903], [8.845, 1.791, 24.396], [5.344, 7.041, 24.397], [7.093, 5.894, 24.821], [3.41, 9.465, 21.154], [0.124, 5.376, 19.186], [7.057, 9.259, 21.091], [0.095, 0.643, 24.822], [1.846, 1.792, 24.394], [3.924, 5.242, 17.364], [5.964, 9.528, 15.278], [1.871, 2.874, 20.61], [7.093, 4.457, 23.296], [0.132, 9.459, 21.134], [0.096, 4.456, 23.296], [7.356, 6.731, 20.335], [1.891, 6.954, 18.677], [1.948, 1.318, 19.199], [8.798, 2.974, 20.698], [1.848, 5.57, 23.005], [3.938, 1.05, 18.791], [3.591, 8.334, 24.766], [8.844, 3.045, 22.813], [7.216, 2.378, 17.237], [0.889, 3.008, 15.898], [8.857, 9.73, 19.322], [7.178, 5.632, 19.251], [6.349, 1.554, 15.549], [0.481, 8.116, 16.83], [5.365, 8.495, 11.965], [5.534, 7.266, 16.38], [5.922, 0.204, 16.181], [5.806, 4.845, 19.514], [9.665, 7.146, 17.11], [2.744, 8.973, 11.809], [0.077, 3.366, 18.338], [6.969, 0.209, 17.384], [1.767, 8.215, 17.728], [2.656, 1.514, 15.07], [10.268, 5.732, 17.111], [7.143, 6.13, 17.857], [9.489, 7.286, 18.676], [4.325, 3.876, 16.762], [10.404, 2.656, 16.971], [5.858, 2.033, 18.919], [1.417, 9.278, 18.846], [3.907, 3.685, 15.331], [8.948, 2.931, 16.478], [4.504, 0.394, 16.807]]}, "structure_after_r2SCAN": {"cell_angstrom": [10.5, 10.5, 30.0], "elements": "Si O O O O O O O O O Si Si O Si O O O O O Si O O Si Si Si O O Si O O O O O Si Si Si Si O O O Si O Si O O Si O Si O O O O O O O Si Si O O Si O Si Si O O Si O O O O O Si Hf Hf O Hf Hf O O O Hf O Hf O O O O O O O O O O O Hf Hf O O O O O O O O O O O Hf O O O Hf O Hf Hf O Hf O O Hf O Hf Hf O O Hf O O Hf O O Hf Hf O Hf O O O Hf O Hf O O Hf O O P O O O Ba P O P O O O P Ba O O O P P O O O O O", "tags": "0100100000001111101000011001101000111101010101101010101100100110000111101112121222122222222111221122211212211212121112121222111221112121111212211111111111111111111111111", "positions_angstrom": [[1.001, 0.464, 6.172], [0.65, 0.013, 12.201], [0.733, 9.462, 5.545], [10.414, 1.648, 5.831], [0.793, 9.279, 9.907], [9.079, 9.995, 8.509], [3.467, 5.588, 7.384], [7.79, 6.24, 5.184], [2.524, 7.428, 5.559], [0.857, 7.606, 7.497], [3.625, 1.691, 6.636], [9.263, 5.832, 5.767], [8.931, 6.212, 15.467], [4.202, 9.535, 11.461], [7.788, 2.339, 10.076], [7.594, 4.056, 12.103], [7.304, 6.618, 11.555], [1.061, 4.887, 7.734], [4.185, 0.493, 12.211], [0.24, 6.236, 8.127], [2.949, 3.075, 7.122], [9.174, 3.035, 7.864], [0.988, 7.881, 5.894], [8.153, 5.281, 11.222], [2.364, 3.742, 11.17], [4.939, 6.402, 5.236], [7.831, 2.153, 5.806], [0.1, 1.458, 11.568], [0.319, 6.409, 9.708], [4.55, 7.909, 7.316], [4.885, 1.818, 10.065], [6.599, 3.22, 7.864], [0.977, 0.293, 7.778], [2.572, 4.368, 7.997], [7.735, 2.494, 11.698], [0.051, 10.423, 9.027], [0.517, 6.186, 11.3], [7.435, 9.002, 10.361], [10.41, 6.859, 5.174], [6.14, 2.463, 16.131], [3.802, 6.824, 6.351], [9.154, 1.853, 12.219], [9.294, 2.764, 6.24], [8.065, 4.825, 9.636], [5.089, 1.95, 5.968], [6.448, 7.815, 10.907], [2.681, 3.95, 9.572], [7.906, 3.385, 8.841], [1.236, 2.626, 11.597], [3.947, 0.714, 7.869], [6.317, 1.92, 12.242], [9.305, 6.053, 7.391], [10.386, 1.199, 9.988], [6.349, 5.993, 7.346], [1.79, 5.212, 11.637], [4.788, 1.942, 11.689], [7.565, 9.588, 8.84], [6.233, 4.165, 5.409], [0.589, 7.673, 11.973], [6.339, 5.727, 5.739], [6.504, 0.295, 8.614], [4.972, 0.552, 9.076], [1.149, 9.111, 11.471], [2.498, 0.951, 5.724], [7.126, 8.416, 7.821], [6.422, 2.822, 6.277], [9.533, 4.225, 5.514], [9.661, 5.466, 11.752], [5.67, 7.167, 9.632], [3.754, 3.203, 11.878], [4.424, 9.759, 9.885], [5.906, 7.376, 8.051], [2.088, 6.798, 20.056], [5.382, 7.01, 19.923], [0.447, 5.502, 20.065], [9.158, 5.661, 23.696], [5.836, 1.706, 20.064], [2.154, 6.916, 22.112], [7.493, 2.762, 20.62], [2.158, -1.059, 22.307], [3.907, 8.328, 22.596], [5.657, 6.916, 22.114], [7.421, -1.075, 18.932], [0.41, 4.512, 24.12], [3.907, 1.705, 24.067], [9.157, 4.189, 22.31], [0.407, 6.951, 24.069], [5.655, 1.665, 22.11], [7.403, 1.704, 24.066], [7.406, 6.954, 24.071], [3.908, -0.736, 24.12], [2.283, 3.188, 18.75], [4.123, 0.521, 19.927], [7.426, 0.254, 20.413], [3.907, 3.076, 22.596], [0.407, 8.326, 22.598], [8.794, 0.425, 18.253], [0.339, -0.159, 16.507], [0.408, 1.703, 24.065], [7.406, -0.736, 24.125], [2.158, 1.666, 22.111], [5.168, 5.953, 18.281], [0.324, 0.353, 20.048], [3.908, 4.514, 24.123], [4.101, 2.918, 20.408], [9.156, 6.916, 22.114], [5.659, -1.06, 22.306], [0.31, -0.835, 18.47], [0.327, 2.82, 20.351], [5.656, 4.19, 22.307], [3.946, 1.371, 16.892], [7.407, 8.326, 22.6], [3.717, 5.576, 20.269], [2.159, 5.661, 23.694], [4.068, 4.285, 18.766], [5.528, 8.66, 18.714], [9.282, 6.809, 19.912], [9.156, -1.06, 22.311], [8.758, 3.325, 18.648], [5.658, 0.411, 23.694], [3.236, 7.127, 16.162], [9.157, 0.412, 23.696], [5.656, 5.661, 23.696], [7.405, 4.515, 24.12], [3.718, 8.094, 20.43], [0.427, 4.03, 18.502], [7.382, 7.89, 20.392], [0.408, -0.736, 24.121], [2.158, 0.413, 23.694], [4.178, 3.851, 16.664], [6.316, 8.102, 14.642], [2.175, 1.506, 19.912], [7.406, 3.077, 22.595], [0.455, 8.088, 20.427], [0.408, 3.077, 22.595], [7.629, 5.388, 19.635], [2.194, 5.595, 17.976], [2.248, -0.024, 18.457], [9.106, 1.62, 19.997], [2.16, 4.191, 22.304], [4.246, -0.34, 18.117], [3.903, 6.955, 24.066], [9.156, 1.665, 22.112], [7.463, 1.015, 16.54], [1.1, 1.837, 15.213], [9.184, 8.388, 18.628], [7.478, 4.275, 18.56], [6.618, 0.146, 14.86], [0.778, 6.716, 16.12], [5.344, 8.476, 11.913], [5.84, 5.818, 15.664], [6.236, -1.207, 15.515], [6.107, 3.476, 18.803], [9.954, 5.768, 16.414], [2.736, 8.957, 11.792], [0.327, 2.021, 17.676], [7.296, -1.152, 16.704], [2.067, 6.837, 17.009], [2.782, 0.124, 14.686], [10.542, 4.351, 16.435], [7.465, 4.756, 17.161], [9.787, 5.952, 17.972], [4.581, 2.504, 16.028], [10.643, 1.396, 16.274], [6.142, 0.67, 18.222], [1.731, 7.929, 18.098], [4.15, 2.335, 14.599], [9.18, 1.629, 15.797], [4.829, -1.04, 16.163]]}, "run_times": ["melt and quench of 2 cells with the learned potential PET-MAD, 64 runs (169 atoms): 2,009 to 7,471 s each on 4 vCPUs (AMD EPYC, Intel Xeon).", "r²SCAN relaxation, 128 runs (169 atoms): 152 to 1,384 s each on 16 vCPUs (AMD EPYC, Intel Xeon).", "HSE06 single point, 4 runs (169 atoms): 619 to 763 s each on 16 vCPUs (AMD EPYC)."]}